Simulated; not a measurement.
{"formula": "YMg2Al2", "space_group": "I4/mmm", "property": "optical response and colour of a metal", "method": {"name": "r²SCAN", "program": "dft", "known_error": "In our tests on 21 metals, its reflectance near 633 nm missed the measured one by 4 percentage points in the median, but by 19 to 28 in copper, TiN and AuAl₂, and in an earlier test by 38 in VN."}, "notes": ["The spectrum is that of independent particles, without local fields or spin–orbit coupling. The free electrons' damping isn't calculated, but taken as 0.1 eV. The transitions between bands are smeared by 0.1 eV, and their lifetimes, which would smooth peaks and dips, are left out.", "A reflectance is a flat surface's at normal incidence, and the colour is that of its mirror reflection in daylight. They and ε are means over polarisations. The film is free-standing and has that mean ε, and the sunlight is AM1.5G. The sphere is far smaller than the wavelength, and a value for a range is a mean over photon energy. The dip is the lowest clear local minimum from 390 to 750 nm, and its place is only rough.", "The lowest plasmon is taken as the first energy at which ε₁ rises through zero with an ε₂ under 2, or under 5 if that zero is sharp. The strongest peak of energy loss can lie far higher. Over 8 eV ε₁ often grazes zero, so the plasmon can be many eV wide, and another zero could have counted. Its energy hasn't been tested against measurement."], "structure": {"cell": {"a": 4.298, "c": 12.153}, "sites": [["Y", "2a", 0, 0, 0], ["Mg", "4d", 0, 0.5, 0.25], ["Al", "4e", 0, 0, 0.3983]], "relaxed_in": "r²SCAN", "starting_structure": "a calculated one from the Alexandria database"}, "values": {"unscreened_plasma_energy_of_free_electrons_eV": 4.42, "polarisation_of_plasmon_and_onset": "none, as they are those of the mean ε", "lowest_plasmon_eV": 12.71, "interband_onset_eV": null, "reflectance_percent": {"450 nm": 54, "550 nm": 55, "633 nm": 63, "650 nm": 64}, "permittivity_at_633_nm": {"ε1": -8.3, "ε2": 20}, "dip_in_reflectance": {"wavelength_nm": 480, "reflectance_percent": 50}, "interband_ε2": {"0.5 eV": 42, "0.75 eV": 39, "1 eV": 37, "1.25 eV": 30, "1.5 eV": 31, "2 eV": 18, "3 eV": 17, "5 eV": 4.1}, "plasmonic_quality_−ε1/ε2_at_633_nm": 0.42, "colour_CIELAB": {"L*": 80, "a*": 5, "b*": 3, "C*": 6}, "sunlight_absorbed_by_an_opaque_piece_percent": 39, "daylight_through_a_10_nm_film_percent": 26, "width_of_hyperbolic_range_eV": 0.0, "absorption_of_a_small_sphere_in_water_um2_per_um3": {"400 to 700 nm": 15, "700 to 1350 nm": 4.5}, "mean_interband_ε2_from_800_to_2500_nm": 36}, "ground_state": {"method": "r²SCAN", "program": "dft", "energy_above_hull_meV_per_atom": 131, "magnetic_order": "none"}, "notes_on_the_results": {"notes": ["The mean ε₁ first rises through zero at 1.33 eV, but with an ε₂ of 30 that is too damped to count as a plasmon. The lowest zero that is sharp, or has little loss, is the plasmon at 12.71 eV.", "Up to 8 eV, the mean ε₂ of the transitions between bands has a local peak of 47 at 0.6 eV. It is already over 1 at 0.3 eV, the lowest energy that is looked at, so no onset is given. A clear window, in which it stays under 1 just above the plasmon, is looked for only where the plasmon lies under 5 eV.", "At 633 nm, depending on the polarisation, it reflects 64% across c and 61% along c, a contrast of 3 points.", "The absorption of a small sphere of it in water has no strong, clear peak between 0.5 and 5 eV, but rises to 105 μm² per μm³ by 5 eV. The sphere's plasmon needs ε₁ near −3.5 and a small ε₂.", "From 1.02 eV to 1.56 eV, ε₁ is negative for one polarisation and positive for another, and that is the widest of several such stretches. But to count as hyperbolic it has to be larger in size than ε₂ in both, and no such range is 0.05 eV wide. Within that stretch it comes nearest at 1.24 eV, where ε is −8.9 + 33i across c and 11 + 26i along c."]}, "run_times": {"this_property": ["r²SCAN single point with independent-particle optics (5 atoms, 512 k-points, 58 bands, k·p interpolation between the k-points): 38 s on 4 vCPUs (Intel Xeon)."]}}